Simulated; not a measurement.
{"formula": "CrOCl", "space_group": "Pmmn", "property": "relaxed structure and ground state", "method": {"name": "RPBE", "program": "dft", "in_general": "The crystal is relaxed with density functional theory in a plane-wave PAW code, using RPBE, a GGA functional, with spin. DFT starts from a learned potential's guess (PET-MAD or PET-OMat) where that lies near the starting structure, and from the starting structure too where the guess goes far. A few collinear magnetic orders are tried wherever a moment survives, and the relaxation keeps the starting symmetry unless such an order lowers it. All this is at 0 K, for perfectly ordered crystals, without zero-point energy, spin–orbit coupling, a Hubbard U or long-range dispersion forces."}, "caution": "Some of these results are doubtful; see the notes after them.", "structure": {"origin_choice": 2, "cell": {"a": 3.246, "b": 3.923, "c": 9.358}, "sites": [["Cr", "2a", 0.25, 0.25, 0.0919], ["O", "2b", 0.25, 0.75, 0.0433], ["Cl", "2b", 0.25, 0.75, 0.7251]], "relaxed_in": "RPBE", "starting_structure": "a calculated one from the Materials Project", "before_relaxation": {"space_group": "Pmmn", "origin_choice": 2, "cell": {"a": 3.19, "b": 3.867, "c": 7.952}, "sites": [["Cr", "2a", 0.25, 0.25, 0.106], ["O", "2b", 0.25, 0.75, 0.0522], ["Cl", "2b", 0.25, 0.75, 0.6814]]}}, "values": {"volume_Å3_per_atom": 19.86, "density_g_per_cm3": 2.88, "formation_energy_eV_per_atom": -1.521, "band_gap_eV": 0.71, "least_direct_gap_eV": 0.82, "magnetic_order": "ferromagnetic", "net_spin_moment_μB_per_formula_unit": 3.0, "largest_atomic_spin_moment_μB": 2.46}, "notes_on_the_results": {"notes": ["Relaxed CrOCl: space group Pmmn, 6 atoms in the primitive cell, 19.86 Å³ per atom, 2.88 g/cm³", "Neighbours: Cr has 4 O (2 at 2.01 and 2 at 2.06 Å) and 2 Cl at 2.36 Å [CrO₄Cl₂ octahedron, angles 82 to 104°]. O has 4 Cr (2 at 2.01 and 2 at 2.06 Å). Cl has 2 Cr at 2.36 Å (87° apart). The shortest Cr–Cr distance is 3.07 Å.", "The strongest bonds, judged by their lengths, form layers, and the shortest contact between those is Cl–Cl at 4.92 Å.", "Formation energy: −1.521 eV per atom, from antiferromagnetic bcc Cr (space group Im-3m), O₂ molecules and Cl₂ molecules.", "Magnetism: undecided, since the lowest states are too close to rank with confidence. One has opposed spins and no net moment, and the results here are for another, which is ferromagnetic, with a net moment of 3.00 μB per formula unit (μ₀M = 0.587 T). The pairs that O bridges at over 140° are Cr–O–Cr at 3.92 Å (154°). The moments within atomic spheres, whose radii are about 0.4 of each atom's shortest bond and so grow with it, are Cr 2.46 μB.", "This is the lowest state found from 15 collinear starts. On the structure relaxed from parallel spins, rougher runs with fewer k-points give the states these energies in meV per Cr, by the share of Cr–Cr pairs that are opposed: parallel, 0; none at 3.07 Å, none at 3.92 Å and all at 8.05 Å, 0.0; half at 3.07 Å, none at 3.92 Å and half at 8.05 Å, +4.1; all at 3.07 Å, none at 3.92 Å and none at 8.05 Å, +8.7; half at 3.07 Å, all at 3.92 Å and half at 8.05 Å, +36. With the full k-points, and relaxed only where that promised a gain, the best other state lies within 0.1 meV per Cr of it. The list leaves out further states, from +8.7 up.", "Band gap (RPBE): 0.71 eV, indirect, from the zone-boundary point k = (0, 0, 0.5) to a point near k = (0.3, 0, 0.5). Both edges belong to the majority spin. The least direct gap within one spin is 0.82 eV, at the zone-boundary point k = (0, 0, 0.5). Here k is in the reciprocal axes of the conventional cell."], "on_the_method": {"caveats": ["Its layers, chains or molecules are all but unbound in this functional, so its volume probably depends on where the relaxation stopped."]}}, "run_times": {"this_calculation": ["RPBE single point, 21 runs: from 3 s (6 atoms, 80 k-points, spin-polarised) to 11 s (24 atoms, 32 k-points, spin-polarised, light settings) on 4 vCPUs (AMD EPYC), summing to 2.0 min.", "RPBE relaxation, 3 runs (6 atoms, spin-polarised): from 6 s (180 k-points, 2 steps) to 14 s (72 k-points, 10 steps) on 4 vCPUs (AMD EPYC), summing to 34 s.", "RPBE relaxation, 4 runs (spin-polarised): from 3 s (6 atoms, 320 k-points, 2 steps) to 6 s (6 atoms, 320 k-points, 3 steps) on 16 vCPUs (AMD EPYC), summing to 18 s.", "RPBE single point with band energies, 2 runs (6 atoms, 320 k-points, spin-polarised): 8 s (bands at 26 k-points) and 12 s (bands at 211 k-points) on 4 vCPUs (AMD EPYC).", "Together these used 16 vCPU-minutes."]}}